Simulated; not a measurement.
{"formula": "Bi2Ge2Se5", "space_group": "P-3m1", "property": "large polarons", "method": {"name": "r²SCAN+rVV10, by Fröhlich's model and Feynman's solution of it, from the band masses, the Born charges and the vibrations at Γ, with the response to a field in r²SCAN", "program": "dft", "known_error": "In our tests on six simple semiconductors and halides, the electrons' coupling lay within 20% of the value that follows from measurements in five (listed by Devreese, arXiv:cond-mat/0004497) and was half of it in CuCl (whose measured phonon we took from memory), and holes, edges of d or f bands and compounds of Pb, Bi or Po weren't tested."}, "notes": ["The values leave out spin–orbit coupling.", "The remaining notes are on the crystal's structure and ground state.", "The ground state's two gaps alone don't show whether spin–orbit coupling has inverted the bands.", "Without spin–orbit coupling, the gap in r²SCAN+rVV10 of a compound of Pb, Bi or Po can be far wider than the real one, as it is in PbTe and Bi₂Te₃.", "With spin–orbit coupling a gap in r²SCAN+rVV10 is usually too narrow, unless the bands are inverted, so it needn't be nearer the real one than the gap without."], "caution": "Some of these results are doubtful; see the notes after them.", "structure": {"cell": {"a": 4.061, "c": 16.313}, "sites": [["Bi", "2c", 0, 0, 0.3151], ["Ge", "2d", "1/3", "2/3", 0.0974], ["Se", "1a", 0, 0, 0], ["Se", "2d", "1/3", "2/3", 0.4128], ["Se", "2d", "1/3", "2/3", 0.8072]], "relaxed_in": "r²SCAN+rVV10", "starting_structure": "a calculated one, made by putting other elements into a structure from the Materials Project or the Crystallography Open Database and relaxing it with the learned potential PET-OMat"}, "values": {"electron_frohlich_coupling": null, "electron_polaron_binding_meV": null, "electron_polaron_mass_m_e": null, "hole_frohlich_coupling": null, "hole_polaron_binding_meV": null, "hole_polaron_mass_m_e": null, "mean_longitudinal_polar_phonon_meV": null}, "ground_state": {"method": "r²SCAN+rVV10", "program": "dft", "energy_above_hull_meV_per_atom": 41, "magnetic_order": "none"}, "notes_on_the_results": {"notes": ["A vibration at Γ is imaginary, at 67i cm⁻¹, so the crystal would distort. That vibration's kinetic energy is 59% Ge and 39% Se. The model can't be solved with that vibration. ε∞, which doesn't depend on the vibrations, is 21.89."]}, "run_times": {"this_property": ["r²SCAN+rVV10 finite-difference Γ-point phonons with their ground state (9 atoms, 225 k-points): 58 s on 16 vCPUs (AMD EPYC).", "r²SCAN DFPT permittivity and Born charges with their ground state (9 atoms, 225 k-points, 1,152-point k-mesh for the density and further k-points of its own for the field's response): 77 s on 16 vCPUs (AMD EPYC).", "r²SCAN+rVV10 single point with band energies (9 atoms, 144 k-points, bands at 56 k-points): 9 s on 16 vCPUs (AMD EPYC).", "r²SCAN+rVV10 single point with band energies, 2 runs (9 atoms, 144 k-points): 13 s (bands at 11 k-points) and 29 s (bands at 15 k-points) on 4 vCPUs (AMD EPYC).", "Together these used 41 vCPU-minutes."]}}